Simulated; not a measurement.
{"formula": "C8H6Br4", "space_group": "P2_1/c", "property": "relaxed structure and formation energy", "method": {"name": "r²SCAN+rVV10", "program": "dft", "known_error": "On molecular and organic crystals with hydrogen in our tests, none with a Hubbard U, it put 14 formation energies 0.1 eV per atom below their measured enthalpies, and made volumes 5% too small, on average. Its competing phases and elements may have used any of our builds. Put on one zero, their energies agreed within 0.13 meV per atom in nine of ten, but about one magnetic run in fifty ended in another state."}, "notes": ["A learned potential took the relaxation's first steps, and DFT finished it. No distortion of lower symmetry was looked for, except any that an order of spins or orbitals brings, so the crystal may be unstable against one.", "The hull is built from a list of measured and predicted phases of these elements, in the same method. Most of those were relaxed by a learned potential and then loosely by DFT, which in a few left the potential's cell as it was.", "The formation energy leaves out zero-point energy, which matters with so much hydrogen.", "The cohesive energy is relative to free atoms, and not to free molecules.", "An organic compound can lie far above the hull and still keep, since its bonds change only over high barriers.", "The groups are judged by their atoms' distances, and leave out bonds to metals.", "A label such as C1 counts that element's sites, in the structure's order.", "The formation energy is relative to graphite, H₂ molecules and solid Br₂.", "Our list of phases has no other structure of this formula, so none was compared.", "In a crystal of molecules, the gap in r²SCAN+rVV10 was typically 35 to 45% narrower than by G₀W₀ in our tests."], "structure": {"cell": {"a": 6.559, "b": 8.759, "c": 9.07, "beta": 103.64}, "sites": [["C", "4e", 0.0716, 0.1103, 0.115], ["C", "4e", 0.1352, 0.61, 0.4714], ["C", "4e", 0.1529, 0.2223, 0.2369], ["C", "4e", 0.2061, 0.5024, 0.5834], ["H", "4e", 0.0381, 0.2555, 0.2999], ["H", "4e", 0.298, 0.185, 0.313], ["H", "4e", 0.3678, 0.5049, 0.6479], ["Br", "4e", 0.2258, 0.0829, 0.6482], ["Br", "4e", 0.332, 0.7447, 0.9344]], "relaxed_in": "r²SCAN+rVV10", "before_relaxation": {"source": "a measured one from the Crystallography Open Database", "space_group": "P2_1/c", "cell": {"a": 6.611, "b": 8.778, "c": 9.181, "beta": 104.04}, "sites": [["C", "4e", 0.0727, 0.1097, 0.1144], ["C", "4e", 0.1335, 0.6091, 0.4712], ["C", "4e", 0.1548, 0.2226, 0.2359], ["C", "4e", 0.2031, 0.5024, 0.5818], ["H", "4e", 0.0486, 0.2418, 0.2934], ["H", "4e", 0.2808, 0.1809, 0.3058], ["H", "4e", 0.3444, 0.5056, 0.6375], ["Br", "4e", 0.2247, 0.0847, 0.6492], ["Br", "4e", 0.3286, 0.7456, 0.9347]]}}, "values": {"formation_energy_eV_per_atom": -0.013, "energy_above_hull_meV_per_atom": 140, "cohesive_energy_eV_per_atom": 4.55, "band_gap_eV": 3.34, "gap_is_direct": false, "least_direct_gap_eV": 3.4, "density_g_per_cm3": 2.77, "volume_Å3_per_atom": 14.07, "magnetic_order": "none", "covalent_groups_of_non_metals_per_formula_unit": {"C8H6Br4": 1}, "dimensions_of_bonding": 0, "is_polar": false, "nearest_neighbours_Å": {"C–H": 1.08, "C–C": 1.38, "C–Br": 1.9}, "neighbours": {"C1": "3 C (2 at 1.40 and 1 at 1.48 Å)", "C2": "2 C at 1.38 and 1.40 Å (122° apart) and 1 Br at 1.90 Å", "C3": "2 H at 1.09 Å (111° apart), 1 C at 1.48 Å and 1 Br at 1.99 Å (C–C–Br 110°)", "C4": "1 H at 1.08 Å and 2 C at 1.38 and 1.40 Å (C–C–C 121°)", "H1, H2 and H3": "1 C at 1.08 to 1.09 Å", "Br1 and Br2": "1 C at 1.90 to 1.99 Å"}, "lowest_mixture_of_other_formulas": [{"formula": "HBr", "space_group": "Cmc2_1", "share_of_atoms": 0.444, "formation_energy_eV_per_atom": -0.264, "structure_is_from": "the Materials Project"}, {"formula": "C", "share_of_atoms": 0.417}, {"formula": "CH4", "space_group": "I-43m", "share_of_atoms": 0.139, "formation_energy_eV_per_atom": -0.258, "structure_is_from": "the Materials Project"}], "energy_above_that_mixture_meV_per_atom": 140}, "measured": ["Measured at 100 K: a = 6.611 Å, b = 8.778 Å, c = 9.181 Å and β = 104.04° (CrystEngComm, 2016; COD 7224801). The relaxed volume is 2.0% smaller. In the measured cell, the relaxed fractional coordinates put every atom but H within 0.03 Å of its measured place, and every H within 0.17 Å. A measured place of H is often rough, above all where it was found with X-rays, which hardly see H and put it too near the atom that it is bonded to.", "Measured: volume 14.36 Å³/atom (100 K, diffraction)."], "notes_on_the_results": {"notes": ["The strongest bonds, judged by their lengths, form separate C₈H₆Br₄ groups, and the shortest contact between those is C–H at 2.85 Å. Between atoms other than H it is Br–Br at 3.46 Å.", "No moments survive from a start with parallel spins.", "The band gap is indirect, from the zone-boundary point k = (0.5, 0, 0) to the zone-boundary point k = (0, 0.5, 0). The least direct gap lies at the zone-boundary point k = (0.5, 0, 0). Here k is in the reciprocal axes of the conventional cell."]}, "run_times": {"relaxation_and_ground_state": ["The learned potential PET-MAD, first guess at the structure, which DFT may not use (36 atoms): 14 s on 4 vCPUs (AMD EPYC).", "r²SCAN+rVV10 single point (36 atoms, 20 k-points, spin-polarised): 18 s on 16 vCPUs (Intel Xeon).", "r²SCAN+rVV10 relaxation, 2 runs (36 atoms): 13 s (72 k-points, 2 steps) and 18 s (20 k-points, 12 steps) on 16 vCPUs (Intel Xeon).", "r²SCAN+rVV10 single point with band energies, 4 runs (36 atoms, 24 k-points): from 6 s (bands at 6 k-points) to 18 s (bands at 72 k-points) on 16 vCPUs, summing to 47 s.", "Together these used 27 vCPU-minutes."]}}